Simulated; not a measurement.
{"formula": "SrAg6Sb2", "space_group": "P4/mmm", "property": "Mössbauer parameters", "of": {"nucleus": "121Sb"}, "method": {"name": "r²SCAN", "program": "dft", "known_error": "In our tests its isomer shifts missed 16 measured ones by 0.5 mm/s on average, and its quadrupole couplings missed 83 measured ones of various elements, three of them Sb's, by 10% in the median."}, "notes": ["The parameters are for atoms at rest. Velocities are for the γ ray of 37.13 keV. The coupling is eQVzz, for the ground level's tabulated quadrupole moment Q of −543 mb (Stone, IAEA, INDC(NDS)-0833, 2021).", "The isomer shift is against InSb, from the density at the nucleus by a straight line that is fitted to the measured shifts of 16 sites. In our tests that line put InSb itself at +0.47 mm/s, and not at zero. How well it ranks similar crystals hasn't been tested.", "Spin–orbit coupling is left out, which can move the gradients at and beside Sb. In our tests it moved some heavy elements' by next to nothing, and Bi's in Bi₂Se₃ by over half."], "structure": {"cell": {"a": 4.54, "c": 9.862}, "sites": [["Sr", "1a", 0, 0, 0], ["Ag", "1b", 0, 0, 0.5], ["Ag", "1d", 0.5, 0.5, 0.5], ["Ag", "4i", 0, 0.5, 0.3253], ["Sb", "2h", 0.5, 0.5, 0.1583]], "relaxed_in": "r²SCAN", "starting_structure": "a calculated one from the Alexandria database"}, "values": {"sites": {"Sb": {"isomer_shift_mm_per_s": -0.31, "quadrupole_coupling_mm_per_s": -11.77, "Vzz_1e21_V_per_m2": 26.8, "asymmetry": 0, "Vzz_axis": "along c (towards a neighbouring Sb)"}}}, "ground_state": {"method": "r²SCAN", "program": "dft", "energy_above_hull_meV_per_atom": 57, "magnetic_order": "none"}, "notes_on_the_results": {"notes": ["By Löwdin's projections, Sb's valence shell holds 1.66 s and 3.90 p electrons, of which the p orbital along the axis of Vzz holds 1.11 electrons, and the two across it 1.40 each on average. These counts move charge from anions to cations, so they compare only between sites with like neighbours, and to about 0.03 electron. In our tests such counts followed large changes of a gradient, but not always those of about 10%. In a few test crystals an s electron was worth about −19 mm/s of shift, and a p electron +1."]}, "run_times": {"this_property": ["r²SCAN single point with electric field gradients (9 atoms, 1,960 k-points): 17 s on 16 vCPUs (AMD EPYC).", "r²SCAN single point with electric field gradients (9 atoms, 968 k-points): 27 s on 4 vCPUs (AMD EPYC).", "r²SCAN single point (9 atoms, 432 k-points): 27 s on 4 vCPUs (AMD EPYC).", "Together these used 8.1 vCPU-minutes."]}}